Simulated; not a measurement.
{"material": "amorphous Ga₀.₆Al₀.₄O₁.₅ on monolayer MoTe₂", "family": "amorphous insulators on monolayer channels", "design": {"channel": "MoTe2", "host": "Ga", "guest": "Al", "share": 0.4, "nitrogen": 0}, "what": "one periodic stack of amorphous Ga₀.₆Al₀.₄O₁.₅ and monolayer MoTe₂, with two interfaces", "formula": "Al27Ga41Mo12H8O106Te24", "method": "A stack is periodic, with one perfect trigonal prismatic sheet of 12 formula units between the two faces of a film of the insulator. The film was melted and quenched alone by the learned potential PET-MAD, with every mass set to 25 u, and four hydrogens on each face, which extra anions balance (two H₂O in an oxide). Restraints kept it within 21 Å, the anions apart, and each hydrogen on an anion near its face. That potential, with D3's dispersion, laid the sheet on the film and set the stack's height. Then r²SCAN+rVV10 relaxed its atoms for up to about eight steps at Γ, and r²SCAN at one other k-point lined up the sheet and the film's middle by the potentials at their atoms. The insulator's edges are medians over 6 cells of the glass alone, which PET-MAD quenched and r²SCAN relaxed. They are from PBE0 with 1/ε∞ of exact exchange, in one snapshot of PET-MAD's zero-point and 300 K vibrations. The sheet is cut from the 2H crystal, as r²SCAN+rVV10 relaxes that. Its edges are the free sheet's in HSE06, each moved as spin–orbit coupling moves r²SCAN's. The code is our DFT code, but for the crystal, the spin–orbit shifts and the glass's ε∞, which are VASP's.", "check_against_measurements": {"summary": "This method failed its check, against 20 barriers for holes by photoemission on MoS₂ and WS₂ of one or more layers. A change of insulator was 1.31 eV off (root mean square), where 0.5 was allowed and predicting no change gives 1.28. The values were 1.0 eV off, and the worst, one each of TiO₂ and ZnO, 2.5 eV. Three changes of channel on silica were 0.95 eV off, against 0.57. Six conduction edges by internal photoemission were from 0.4 eV too low to 1.4 eV too high. These figures are from before hydrogen was tethered to the anions in the melt. The channel's gap, which the barrier for electrons subtracts, is unchecked, as are the density, the permittivity and the bonds.", "properties": {}}, "caveats": ["The barriers rest on the dipoles of the film's faces, which the potential and the assumed amount of hydrogen set, and the standard errors leave that out. The potential feels no long-range field, and nothing keeps a film unpolarised. So a stack's barriers are for the film's middle, between faces whose own can differ by 2 eV. An insulator that is grown on a sheet may meet it quite differently, and its screening of the sheet's gap isn't included.", "A stack has a gap if r²SCAN gives it over 0.3 eV at its one k-point. The others are averaged in, and the mean is unsound if they are the majority.", "By our own rule, a cell is partly crystallised if its cations' strongest Bragg peak is over half a perfect crystal's. Glassy ones have 0.15 to 0.4 of it, and some lie between.", "The hybrid's gaps of these glasses can miss those of real films by about 2 eV either way. Silica's is 9.9 eV against a measured 8.9 (Afanas'ev and Stesmans, 2000).", "The quick quench leaves defects in some films, such as molecules of water, or silicon with under four anions."], "this_stack": {"electron_barrier_ev": 0.358, "hole_barrier_ev": 3.652, "r2scan_gap_at_one_k_point_ev": 1.505}, "mean_of_all_stacks": {"electron_barrier_ev": 0.265, "hole_barrier_ev": 3.745, "percent_with_a_gap": 100.0}, "partly_crystallised": false, "strongest_bragg_peak_of_the_cations": 0.202, "closest_pair_across_without_hydrogen": {"atoms": "Te–O", "angstrom": 3.29}, "hydrogens_on_no_anion": 0, "oxygens_with_two_or_more_hydrogens": 1, "quench_ps": 15.0, "structure_from_learned_potential": {"lattice_angstrom": [[12.271, 0.0, 0.0], [-6.135, 10.627, 0.0], [0.0, 0.0, 25.74]], "sites_fractional": [["Mo", 0.1698, 0.6616, 0.0552], ["Te", 0.8387, 0.3316, 0.9834], ["Te", 0.8348, 0.3273, 0.1241], ["Mo", 0.3372, 0.9965, 0.0549], ["Te", 0.0032, 0.6627, 0.9861], ["Te", 0.0037, 0.6602, 0.1262], ["Mo", 0.17, 0.1624, 0.0558], ["Te", 0.8381, 0.8242, 0.99], ["Te", 0.8364, 0.8303, 0.1263], ["Mo", 0.3364, 0.4949, 0.0554], ["Te", 0.0047, 0.1621, 0.9847], ["Te", 0.0029, 0.1625, 0.1254], ["Mo", 0.5013, 0.827, 0.0532], ["Te", 0.1701, 0.4945, 0.9853], ["Te", 0.1687, 0.4941, 0.1249], ["Mo", 0.5025, 0.3286, 0.0553], ["Te", 0.1684, 0.9948, 0.9859], ["Te", 0.1734, 0.9979, 0.1262], ["Mo", 0.6679, 0.6598, 0.0572], ["Te", 0.3354, 0.3281, 0.9851], ["Te", 0.3368, 0.329, 0.1256], ["Mo", 0.8397, 0.9971, 0.0546], ["Te", 0.5039, 0.6597, 0.985], ["Te", 0.5013, 0.6635, 0.1253], ["Mo", 0.6699, 0.166, 0.0522], ["Te", 0.3348, 0.8282, 0.9845], ["Te", 0.3376, 0.8292, 0.1243], ["Mo", 0.8363, 0.4955, 0.0554], ["Te", 0.5011, 0.1634, 0.9836], ["Te", 0.5046, 0.1626, 0.1246], ["Mo", 0.0064, 0.8292, 0.0578], ["Te", 0.6691, 0.4952, 0.9856], ["Te", 0.669, 0.4935, 0.1261], ["Mo", 0.0023, 0.3278, 0.0547], ["Te", 0.6718, 0.9954, 0.9836], ["Te", 0.6691, 0.9989, 0.1189], ["Ga", 0.0452, 0.5564, 0.8137], ["Al", 0.8268, 0.2709, 0.7156], ["O", 0.6755, 0.6771, 0.5843], ["Ga", 0.2866, 0.6661, 0.7376], ["O", 0.6317, 0.1454, 0.2747], ["Ga", 0.722, 0.9821, 0.4673], ["O", 0.4356, 0.5858, 0.679], ["O", 0.4846, 0.4105, 0.6402], ["O", 0.4509, 0.4607, 0.7574], ["Al", 0.3995, 0.0928, 0.395], ["O", 0.846, 0.9779, 0.417], ["Al", 0.0151, 0.6804, 0.3455], ["O", 0.6909, 0.0763, 0.4134], ["O", 0.2786, 0.0558, 0.3373], ["O", 0.132, 0.1487, 0.2755], ["O", 0.1144, 0.8163, 0.8436], ["O", 0.8803, 0.6454, 0.312], ["Ga", 0.8014, 0.2468, 0.3053], ["Al", 0.8574, 0.6685, 0.4469], ["O", 0.8896, 0.7961, 0.8022], ["O", 0.133, 0.6125, 0.5641], ["O", 0.975, 0.3109, 0.7451], ["O", 0.5868, 0.9956, 0.5099], ["O", 0.532, 0.2199, 0.3606], ["O", 0.1776, 0.8177, 0.3491], ["O", 0.7099, 0.2782, 0.7554], ["O", 0.2277, 0.8649, 0.6097], ["Ga", 0.5806, 0.897, 0.5672], ["O", 0.2075, 0.2981, 0.4544], ["Al", 0.3891, 0.3638, 0.581], ["O", 0.0094, 0.9415, 0.347], ["Al", 0.5425, 0.9811, 0.2695], ["O", 0.1158, 0.9069, 0.2554], ["O", 0.9338, 0.2045, 0.8679], ["Ga", 0.115, 0.3627, 0.6989], ["Ga", 0.1187, 0.6098, 0.493], ["Al", 0.7469, 0.8852, 0.7526], ["Ga", 0.8925, 0.0452, 0.8501], ["Ga", 0.0186, 0.4811, 0.6194], ["O", 0.7328, 0.8205, 0.3325], ["O", 0.762, 0.3234, 0.4677], ["O", 0.135, 0.483, 0.8375], ["Al", 0.5642, 0.4767, 0.4855], ["O", 0.1426, 0.6685, 0.764], ["Ga", 0.6132, 0.7238, 0.3853], ["O", 0.9656, 0.6959, 0.5682], ["Ga", 0.0541, 0.9139, 0.8174], ["Al", 0.9859, 0.1634, 0.2967], ["O", 0.1316, 0.9551, 0.5363], ["Al", 0.7527, 0.3203, 0.6089], ["O", 0.5788, 0.8232, 0.4264], ["O", 0.9916, 0.7663, 0.4036], ["Ga", 0.3368, 0.6077, 0.6285], ["Ga", 0.8721, 0.1453, 0.4], ["Ga", 0.75, 0.8063, 0.6365], ["O", 0.33, 0.7419, 0.6731], ["O", 0.2229, 0.4948, 0.7399], ["O", 0.9809, 0.3092, 0.2813], ["Ga", 0.8435, 0.2644, 0.515], ["O", 0.4257, 0.22, 0.2559], ["O", 0.2382, 0.0064, 0.4289], ["Ga", 0.5323, 0.1099, 0.5083], ["O", 0.5993, 0.4471, 0.3121], ["O", 0.6201, 0.41, 0.8234], ["O", 0.4964, 0.0158, 0.7138], ["O", 0.8185, 0.1032, 0.3212], ["Ga", 0.7027, 0.7305, 0.5154], ["O", 0.273, 0.5799, 0.4835], ["O", 0.681, 0.7189, 0.7687], ["Ga", 0.1971, 0.1742, 0.8207], ["Al", 0.7521, 0.4265, 0.7925], ["O", 0.1599, 0.0415, 0.7707], ["O", 0.222, 0.5374, 0.2965], ["O", 0.0314, 0.4369, 0.469], ["Ga", 0.15, 0.1851, 0.6369], ["O", 0.443, 0.729, 0.5742], ["Ga", 0.9021, 0.44, 0.4235], ["O", 0.3669, 0.0255, 0.5343], ["O", 0.8926, 0.4147, 0.5604], ["Ga", 0.631, 0.3162, 0.421], ["O", 0.7668, 0.1176, 0.6877], ["O", 0.3848, 0.9215, 0.2582], ["Ga", 0.6529, 0.5367, 0.6263], ["O", 0.9207, 0.8915, 0.6093], ["O", 0.6997, 0.8763, 0.5231], ["O", 0.4011, 0.668, 0.7866], ["O", 0.6076, 0.2164, 0.5634], ["Al", 0.8578, 0.8639, 0.3797], ["O", 0.3781, 0.0755, 0.6414], ["Ga", 0.573, 0.2632, 0.2906], ["O", 0.2373, 0.3125, 0.6848], ["O", 0.8182, 0.0177, 0.7881], ["Ga", 0.0569, 0.4282, 0.3362], ["Al", 0.7587, 0.4997, 0.3262], ["O", 0.1689, 0.3032, 0.8026], ["Ga", 0.2604, 0.0369, 0.5887], ["O", 0.2121, 0.7765, 0.463], ["O", 0.5763, 0.9087, 0.3206], ["O", 0.7946, 0.89, 0.8802], ["O", 0.0527, 0.6335, 0.656], ["Ga", 0.2614, 0.9344, 0.2863], ["O", 0.9472, 0.5886, 0.474], ["O", 0.7581, 0.3719, 0.2928], ["Ga", 0.2352, 0.9303, 0.4909], ["O", 0.0314, 0.5528, 0.3684], ["O", 0.7096, 0.9372, 0.6214], ["Ga", 0.6074, 0.9724, 0.6848], ["O", 0.7216, 0.6605, 0.677], ["O", 0.3377, 0.7121, 0.3775], ["O", 0.4114, 0.488, 0.8527], ["O", 0.774, 0.4704, 0.3936], ["O", 0.0007, 0.1791, 0.6416], ["O", 0.9709, 0.7851, 0.7138], ["Ga", 0.9678, 0.8429, 0.5511], ["Al", 0.1891, 0.2856, 0.3877], ["Ga", 0.5213, 0.6621, 0.7424], ["Ga", 0.0881, 0.7367, 0.7129], ["O", 0.412, 0.9531, 0.3943], ["O", 0.8795, 0.3669, 0.6587], ["O", 0.0793, 0.6684, 0.2652], ["O", 0.32, 0.3082, 0.3494], ["Al", 0.4721, 0.3871, 0.8161], ["O", 0.7994, 0.1875, 0.5818], ["Ga", 0.295, 0.1955, 0.2951], ["O", 0.0525, 0.0451, 0.8548], ["O", 0.8139, 0.5518, 0.75], ["O", 0.1923, 0.4374, 0.3812], ["O", 0.3447, 0.4833, 0.5765], ["O", 0.8883, 0.4495, 0.8276], ["Al", 0.3509, 0.905, 0.6614], ["O", 0.7402, 0.4659, 0.5995], ["O", 0.2407, 0.8917, 0.7123], ["O", 0.8959, 0.3114, 0.3749], ["O", 0.5381, 0.4091, 0.4241], ["Al", 0.559, 0.184, 0.7229], ["Al", 0.5269, 0.1225, 0.6165], ["O", 0.038, 0.1911, 0.3636], ["Ga", 0.2765, 0.0595, 0.7194], ["Al", 0.8037, 0.6841, 0.7413], ["O", 0.4678, 0.5785, 0.3614], ["Ga", 0.0211, 0.3105, 0.8171], ["O", 0.8712, 0.794, 0.4934], ["O", 0.7312, 0.5575, 0.4939], ["O", 0.4886, 0.3757, 0.5336], ["Ga", 0.1705, 0.4198, 0.4609], ["O", 0.426, 0.1957, 0.7358], ["Al", 0.7382, 0.9439, 0.2957], ["O", 0.7519, 0.709, 0.4093], ["Ga", 0.8433, 0.5352, 0.5392], ["Ga", 0.4075, 0.6063, 0.5242], ["Ga", 0.488, 0.4349, 0.3608], ["Ga", 0.9904, 0.9206, 0.677], ["O", 0.2634, 0.2035, 0.5867], ["Al", 0.1041, 0.7188, 0.5982], ["Ga", 0.2851, 0.4842, 0.8063], ["Al", 0.3218, 0.5786, 0.3533], ["O", 0.3546, 0.2457, 0.8412], ["O", 0.902, 0.0004, 0.2667], ["O", 0.6323, 0.2355, 0.6597], ["O", 0.6018, 0.8418, 0.7198], ["Ga", 0.5542, 0.9364, 0.3879], ["O", 0.5105, 0.9659, 0.6201], ["Al", 0.4001, 0.4267, 0.6932], ["Al", 0.2784, 0.8006, 0.3984], ["Al", 0.123, 0.9198, 0.3811], ["O", 0.8436, 0.9087, 0.6979], ["O", 0.6522, 0.9399, 0.2364], ["O", 0.8779, 0.1608, 0.4764], ["O", 0.1556, 0.4692, 0.6402], ["Al", 0.8375, 0.1068, 0.6283], ["O", 0.4962, 0.172, 0.4517], ["O", 0.152, 0.0427, 0.6636], ["O", 0.5418, 0.611, 0.4874], ["Al", 0.0328, 0.9787, 0.2786], ["H", 0.2224, 0.6007, 0.2741], ["H", 0.0768, 0.7431, 0.252], ["H", 0.001, 0.5998, 0.2521], ["H", 0.697, 0.9764, 0.2045], ["H", 0.2041, 0.8565, 0.8394], ["H", 0.8471, 0.8758, 0.9038], ["H", 0.4728, 0.5758, 0.8576], ["H", 0.8329, 0.7984, 0.8284]]}, "structure_after_r2scan": {"lattice_angstrom": [[12.271, 0.0, 0.0], [-6.135, 10.627, 0.0], [0.0, 0.0, 25.74]], "sites_fractional": [["Mo", 0.2407, 0.6877, 0.0505], ["Te", 0.9077, 0.353, 0.9782], ["Te", 0.9063, 0.3506, 0.1214], ["Mo", 0.4129, 0.0175, 0.0501], ["Te", 0.0742, 0.6826, 0.9799], ["Te", 0.0747, 0.6833, 0.1216], ["Mo", 0.2406, 0.1889, 0.0505], ["Te", 0.9105, 0.848, 0.9814], ["Te", 0.9085, 0.8513, 0.1211], ["Mo", 0.4114, 0.5159, 0.0506], ["Te", 0.0759, 0.1858, 0.9786], ["Te", 0.0734, 0.1836, 0.1212], ["Mo", 0.5683, 0.8442, 0.0491], ["Te", 0.2401, 0.5161, 0.9823], ["Te", 0.2391, 0.5154, 0.1183], ["Mo", 0.5673, 0.3445, 0.0507], ["Te", 0.2412, 0.0176, 0.9823], ["Te", 0.2429, 0.0184, 0.1189], ["Mo", 0.7398, 0.6872, 0.0509], ["Te", 0.4067, 0.35, 0.9792], ["Te", 0.4062, 0.3501, 0.1219], ["Mo", 0.9156, 0.0185, 0.0492], ["Te", 0.5731, 0.6812, 0.9793], ["Te", 0.5732, 0.6841, 0.1211], ["Mo", 0.7406, 0.1934, 0.0493], ["Te", 0.4062, 0.8496, 0.979], ["Te", 0.4086, 0.8504, 0.1206], ["Mo", 0.9116, 0.5171, 0.0507], ["Te", 0.5726, 0.185, 0.9785], ["Te", 0.5736, 0.1835, 0.1215], ["Mo", 0.0725, 0.846, 0.0512], ["Te", 0.7393, 0.5158, 0.9825], ["Te", 0.7393, 0.516, 0.1189], ["Mo", 0.0669, 0.3445, 0.05], ["Te", 0.7412, 0.0202, 0.9821], ["Te", 0.7427, 0.0198, 0.1137], ["Ga", 0.0324, 0.5703, 0.8196], ["Al", 0.814, 0.2682, 0.717], ["O", 0.664, 0.674, 0.5849], ["Ga", 0.2722, 0.6601, 0.739], ["O", 0.6187, 0.1425, 0.2764], ["Ga", 0.707, 0.9769, 0.4673], ["O", 0.4235, 0.5843, 0.6805], ["O", 0.4715, 0.4082, 0.6412], ["O", 0.4463, 0.4625, 0.7575], ["Al", 0.3864, 0.0885, 0.3952], ["O", 0.8332, 0.9748, 0.4175], ["Al", 0.0032, 0.6763, 0.3444], ["O", 0.6768, 0.0721, 0.4132], ["O", 0.2648, 0.0518, 0.3378], ["O", 0.1191, 0.1458, 0.2769], ["O", 0.0806, 0.7787, 0.8416], ["O", 0.8647, 0.6429, 0.3144], ["Ga", 0.7883, 0.2434, 0.3055], ["Al", 0.8455, 0.6667, 0.4471], ["O", 0.8724, 0.785, 0.8052], ["O", 0.1187, 0.6086, 0.5647], ["O", 0.9613, 0.3084, 0.7468], ["O", 0.5745, 0.9913, 0.5109], ["O", 0.5183, 0.216, 0.3612], ["O", 0.1647, 0.8143, 0.349], ["O", 0.6956, 0.2738, 0.7564], ["O", 0.2132, 0.8616, 0.6109], ["Ga", 0.5692, 0.8933, 0.5683], ["O", 0.192, 0.2929, 0.4557], ["Al", 0.3754, 0.3593, 0.5825], ["O", 0.9962, 0.938, 0.3469], ["Al", 0.5304, 0.9786, 0.2671], ["O", 0.1021, 0.9031, 0.256], ["O", 0.9156, 0.1977, 0.8697], ["Ga", 0.1025, 0.36, 0.702], ["Ga", 0.1062, 0.6063, 0.4935], ["Al", 0.7341, 0.8826, 0.7536], ["Ga", 0.8767, 0.0385, 0.8524], ["Ga", 0.006, 0.4781, 0.6211], ["O", 0.72, 0.8197, 0.3322], ["O", 0.7486, 0.3194, 0.4688], ["O", 0.118, 0.486, 0.8399], ["Al", 0.5503, 0.4725, 0.4864], ["O", 0.1256, 0.6576, 0.7624], ["Ga", 0.6005, 0.721, 0.3848], ["O", 0.9524, 0.6928, 0.5677], ["Ga", 0.0356, 0.9002, 0.8213], ["Al", 0.9729, 0.1602, 0.2969], ["O", 0.1195, 0.9517, 0.5366], ["Al", 0.7398, 0.318, 0.61], ["O", 0.566, 0.8208, 0.4256], ["O", 0.9802, 0.7629, 0.4042], ["Ga", 0.3244, 0.6055, 0.6304], ["Ga", 0.8578, 0.141, 0.4003], ["Ga", 0.739, 0.8025, 0.6375], ["O", 0.3161, 0.7384, 0.6744], ["O", 0.2136, 0.4895, 0.7425], ["O", 0.9677, 0.3063, 0.2823], ["Ga", 0.8279, 0.2588, 0.5165], ["O", 0.4122, 0.2148, 0.2572], ["O", 0.2254, 0.0022, 0.429], ["Ga", 0.5193, 0.1049, 0.5088], ["O", 0.5852, 0.4424, 0.3132], ["O", 0.6052, 0.4055, 0.8243], ["O", 0.4822, 0.0139, 0.714], ["O", 0.8052, 0.0996, 0.3214], ["Ga", 0.6898, 0.7257, 0.5158], ["O", 0.26, 0.5759, 0.4852], ["O", 0.6686, 0.7163, 0.769], ["Ga", 0.1768, 0.1677, 0.8246], ["Al", 0.7384, 0.422, 0.7944], ["O", 0.1466, 0.0295, 0.7769], ["O", 0.2097, 0.5285, 0.2975], ["O", 0.0189, 0.4341, 0.4695], ["Ga", 0.1379, 0.1809, 0.6397], ["O", 0.4307, 0.7255, 0.5756], ["Ga", 0.8887, 0.4362, 0.4243], ["O", 0.3537, 0.0197, 0.5341], ["O", 0.8789, 0.4106, 0.5614], ["Ga", 0.6173, 0.3111, 0.4216], ["O", 0.7532, 0.1147, 0.6888], ["O", 0.3722, 0.9199, 0.2578], ["Ga", 0.6403, 0.5338, 0.6273], ["O", 0.9106, 0.8872, 0.6109], ["O", 0.686, 0.8712, 0.5232], ["O", 0.3865, 0.6656, 0.7887], ["O", 0.5955, 0.2112, 0.5642], ["Al", 0.8446, 0.8617, 0.3793], ["O", 0.3661, 0.0713, 0.6412], ["Ga", 0.5605, 0.2599, 0.291], ["O", 0.2253, 0.3105, 0.6865], ["O", 0.8165, 0.0166, 0.7876], ["Ga", 0.0434, 0.4236, 0.3371], ["Al", 0.7448, 0.496, 0.3271], ["O", 0.1491, 0.2994, 0.8079], ["Ga", 0.25, 0.0338, 0.5885], ["O", 0.199, 0.7721, 0.4629], ["O", 0.5635, 0.9056, 0.3187], ["O", 0.7672, 0.8781, 0.8761], ["O", 0.0363, 0.6303, 0.656], ["Ga", 0.2496, 0.9335, 0.2853], ["O", 0.9334, 0.5845, 0.4742], ["O", 0.7459, 0.3691, 0.294], ["Ga", 0.2214, 0.9256, 0.4908], ["O", 0.0177, 0.5485, 0.3686], ["O", 0.6981, 0.9333, 0.6221], ["Ga", 0.5938, 0.9691, 0.6866], ["O", 0.7111, 0.6567, 0.6778], ["O", 0.3241, 0.7071, 0.3778], ["O", 0.3962, 0.4849, 0.8532], ["O", 0.7595, 0.4641, 0.3943], ["O", 0.9882, 0.1747, 0.6433], ["O", 0.9576, 0.7813, 0.7163], ["Ga", 0.9553, 0.8409, 0.5515], ["Al", 0.1745, 0.2804, 0.3889], ["Ga", 0.5064, 0.6564, 0.7455], ["Ga", 0.0743, 0.7319, 0.7137], ["O", 0.3988, 0.9488, 0.3939], ["O", 0.8658, 0.3637, 0.6598], ["O", 0.0616, 0.6652, 0.2676], ["O", 0.3061, 0.3035, 0.3511], ["Al", 0.458, 0.3852, 0.8167], ["O", 0.7871, 0.1835, 0.5832], ["Ga", 0.2818, 0.1925, 0.2958], ["O", 0.0353, 0.0334, 0.8584], ["O", 0.7989, 0.5461, 0.7511], ["O", 0.1788, 0.4333, 0.3826], ["O", 0.3304, 0.4789, 0.578], ["O", 0.8768, 0.4464, 0.8283], ["Al", 0.3373, 0.9022, 0.6628], ["O", 0.726, 0.462, 0.5996], ["O", 0.2267, 0.8874, 0.7134], ["O", 0.8823, 0.3075, 0.3759], ["O", 0.5244, 0.4045, 0.4251], ["Al", 0.5448, 0.1818, 0.7237], ["Al", 0.5151, 0.118, 0.6176], ["O", 0.0237, 0.188, 0.3643], ["Ga", 0.2601, 0.0531, 0.7241], ["Al", 0.7893, 0.6789, 0.7431], ["O", 0.4548, 0.574, 0.362], ["Ga", 0.0018, 0.312, 0.8206], ["O", 0.8585, 0.7911, 0.4938], ["O", 0.7177, 0.5549, 0.4943], ["O", 0.4736, 0.3714, 0.5345], ["Ga", 0.1576, 0.4164, 0.4619], ["O", 0.4105, 0.1916, 0.7359], ["Al", 0.7249, 0.9417, 0.2935], ["O", 0.7394, 0.7068, 0.4092], ["Ga", 0.8301, 0.5317, 0.5394], ["Ga", 0.3943, 0.6021, 0.5259], ["Ga", 0.4742, 0.4299, 0.3618], ["Ga", 0.9772, 0.9164, 0.6794], ["O", 0.25, 0.1981, 0.5887], ["Al", 0.0901, 0.7156, 0.5984], ["Ga", 0.2645, 0.4817, 0.8115], ["Al", 0.3087, 0.5734, 0.3541], ["O", 0.3378, 0.2432, 0.8397], ["O", 0.8895, 0.9983, 0.2668], ["O", 0.6189, 0.233, 0.6604], ["O", 0.5878, 0.84, 0.7224], ["Ga", 0.5415, 0.9331, 0.386], ["O", 0.4988, 0.9616, 0.6213], ["Al", 0.3883, 0.4253, 0.6947], ["Al", 0.265, 0.7963, 0.398], ["Al", 0.1104, 0.9165, 0.3807], ["O", 0.8292, 0.9042, 0.6984], ["O", 0.6421, 0.9435, 0.2339], ["O", 0.8617, 0.1559, 0.4771], ["O", 0.1432, 0.468, 0.6431], ["Al", 0.8251, 0.103, 0.63], ["O", 0.4831, 0.1667, 0.4522], ["O", 0.1384, 0.0412, 0.6691], ["O", 0.5275, 0.6065, 0.4886], ["Al", 0.0194, 0.9758, 0.2782], ["H", 0.2142, 0.5854, 0.2707], ["H", 0.0602, 0.7392, 0.2525], ["H", 0.9885, 0.595, 0.2517], ["H", 0.6853, 0.9755, 0.2008], ["H", 0.1693, 0.8186, 0.8498], ["H", 0.7955, 0.8561, 0.9073], ["H", 0.4568, 0.5717, 0.861], ["H", 0.8153, 0.7913, 0.8303]]}, "definitions": "The barrier for holes is the channel's valence edge less the insulator's, and that for electrons is the insulator's conduction edge less the channel's. By our own rule, the glass's valence edge passes over one filled level for every 20 anions, which in oxides usually puts it 0.2 to 0.7 eV under the highest, and with nitrogen can put it further. Its conduction edge passes over up to as many empty levels that are spread over fewer than ten atoms.", "run_times": ["r²SCAN and HSE06 on the channel in our DFT code, 2 runs (3 to 12 atoms): 17 to 235 s each on 16 vCPUs (AMD EPYC, Intel Xeon).", "melt, quench and vibrations of the glass with PET-MAD, 6 runs (125 atoms): 1,431 to 3,516 s each on 4 vCPUs (AMD EPYC, Intel Xeon).", "r²SCAN relaxation of the glass in our DFT code, 6 runs (125 atoms): 185 to 654 s each on 16 vCPUs (AMD EPYC, Intel Xeon).", "levels of the glass in our DFT code, once with HSE06 and twice with dielectric-dependent PBE0, 6 runs (125 atoms): 289 to 630 s each on 16 vCPUs (AMD EPYC, Intel Xeon).", "melt and quench of the film with PET-MAD, 16 runs (182 atoms): 1,512 to 4,133 s each on 4 vCPUs (AMD EPYC, Intel Xeon).", "relaxation of the sheet on the film with PET-MAD and D3, 16 runs (218 atoms): 268 to 1,009 s each on 4 vCPUs (AMD EPYC, Intel Xeon).", "r²SCAN+rVV10 relaxation of the stack in our DFT code, 16 runs (218 atoms): 98 to 189 s each on 16 vCPUs (AMD EPYC, Intel Xeon)."]}